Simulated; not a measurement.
{"formula": "Ca2Pd2In", "space_group": "Cmmm", "property": "optical response and colour of a metal", "method": {"name": "r²SCAN", "program": "dft", "known_error": "In our tests on 21 metals, its reflectance near 633 nm missed the measured one by 4 percentage points in the median, but by 19 to 28 in copper, TiN and AuAl₂, and in an earlier test by 38 in VN."}, "notes": ["The spectrum is that of independent particles, without local fields or spin–orbit coupling. The free electrons' damping isn't calculated, but taken as 0.1 eV. The transitions between bands are smeared by 0.1 eV, and their lifetimes, which would smooth peaks and dips, are left out.", "A reflectance is a flat surface's at normal incidence, and the colour is that of its mirror reflection in daylight. They and ε are means over polarisations. The film is free-standing and has that mean ε, and the sunlight is AM1.5G. The sphere is far smaller than the wavelength, and a value for a range is a mean over photon energy.", "The lowest plasmon is taken as the first energy at which ε₁ rises through zero with an ε₂ under 2, or under 5 if that zero is sharp. The strongest peak of energy loss can lie far higher. Over 8 eV ε₁ often grazes zero, so the plasmon can be many eV wide, and another zero could have counted. Its energy hasn't been tested against measurement."], "structure": {"cell": {"a": 4.201, "b": 14.316, "c": 3.933}, "sites": [["Ca", "4i", 0, 0.1398, 0], ["Pd", "4j", 0, 0.312, 0.5], ["In", "2c", 0.5, 0, 0.5]], "relaxed_in": "r²SCAN", "starting_structure": "a calculated one from the Alexandria database"}, "values": {"unscreened_plasma_energy_of_free_electrons_eV": 5.37, "least_unscreened_plasma_energy_over_polarisations_eV": 4.82, "polarisation_of_plasmon_and_onset": "along b", "lowest_plasmon_eV": 10.24, "interband_onset_eV": null, "reflectance_percent": {"450 nm": 50, "550 nm": 57, "633 nm": 59, "650 nm": 59}, "permittivity_at_633_nm": {"ε1": -5.1, "ε2": 13}, "interband_ε2": {"0.5 eV": 39, "0.75 eV": 16, "1 eV": 15, "1.25 eV": 12, "1.5 eV": 11, "2 eV": 12, "3 eV": 6.9, "5 eV": 4.3}, "plasmonic_quality_−ε1/ε2_at_633_nm": 0.4, "colour_CIELAB": {"L*": 80, "a*": 0, "b*": 6, "C*": 6}, "sunlight_absorbed_by_an_opaque_piece_percent": 37, "daylight_through_a_10_nm_film_percent": 37, "width_of_hyperbolic_range_eV": 0.0, "absorption_of_a_small_sphere_in_water_um2_per_um3": {"400 to 700 nm": 28, "700 to 1350 nm": 7.9}, "mean_interband_ε2_from_800_to_2500_nm": 16}, "ground_state": {"method": "r²SCAN", "program": "dft", "energy_above_hull_meV_per_atom": 71, "magnetic_order": "none"}, "notes_on_the_results": {"notes": ["The free electrons' plasma energy is 5.37 eV (5.0 along a, 6.2 along b and 4.8 along c). The plasmon is given for light polarised along b, where the crystal conducts best. With the transitions between bands, the lowest plasmon lies at 10.24 eV, where that polarisation's ε₁ rises through zero and ε₂, with the free electrons' part, is 0.69.", "For light polarised along b, the ε₂ of the transitions between bands is already over 1 at 0.3 eV, the lowest energy that is looked at, so no onset is given. A clear window, in which it stays under 1 just above the plasmon, is looked for only where the plasmon lies under 5 eV.", "At 633 nm, by axis, ε is −5.7 + 14i along a, −11 + 8.5i along b and 1.3 + 16i along c. Depending on the polarisation, it reflects 58% along a, 72% along b and 49% along c, a contrast of 24 points by the unrounded values.", "The absorption of a small sphere of it in water has no strong, clear peak between 0.5 and 5 eV, but rises to 97 μm² per μm³ by 5 eV. The sphere's plasmon needs ε₁ near −3.5 and a small ε₂.", "From 1.40 eV to 2.03 eV, ε₁ is negative for one polarisation and positive for another, and that is the widest of several such stretches. But to count as hyperbolic it has to be larger in size than ε₂ in both, and no such range is 0.05 eV wide. Within that stretch it comes nearest at 1.56 eV, where ε is −5.8 + 15i along a, −18 + 11i along b and 4.8 + 8.7i along c.", "The remaining notes are on the crystal's structure and ground state.", "The crystal lies 71 meV per atom above another structure of this formula, one from the Materials Project in space group C2/c."]}, "run_times": {"this_property": ["r²SCAN single point with independent-particle optics (5 atoms, 480 k-points, 120-point k-mesh for the optics, 90 bands, k·p interpolation between the k-points): 49 s on 4 vCPUs (Intel Xeon)."]}}